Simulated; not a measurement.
{"formula": "Pt5Ge2", "space_group": "C2/c", "property": "Bader charges", "method": {"name": "r²SCAN, with Bader's analysis of the density", "program": "our DFT code", "known_error": "In our tests on over 100 crystals, our DFT code's and VASP's mean charges of an element differed by 0.01 e in the median, and by about 0.3 e at most, in perchlorates, where our DFT code's match a calculation with all the electrons."}, "notes": ["Sites are numbered by element in the order of the structure's list, and are given only where an element's atoms differ by 0.05 e or more.", "A Bader charge is not an oxidation state: in a salt it's usually smaller, and in an alloy it also counts how the atoms share the space.", "Our own script averages the atoms' charges, and gives any maximum of the density on a bond between two like atoms of a non-metal or metalloid to those atoms.", "Electrons between the atoms, as in an electride, count as an atom's unless the density has a maximum there.", "The values leave out spin–orbit coupling."], "values": {"mean_charges_e": {"Pt": -0.34, "Ge": 0.85}, "charges_of_unlike_sites_e": {"Pt1": -0.38, "Pt2": -0.41, "Pt3": -0.25}, "mean_basin_volumes_Å3": {"Pt": 17.5, "Ge": 11.9}}, "structure": {"cell": {"a": 12.656, "b": 6.115, "c": 5.762, "beta": 93.73}, "sites": [["Pt", "4e", 0, 0.0429, 0.25], ["Pt", "8f", 0.119, 0.3029, 0.9602], ["Pt", "8f", 0.2251, 0.0754, 0.3358], ["Ge", "8f", 0.0882, 0.3044, 0.5293]], "relaxed_in": "r²SCAN", "starting_structure": "a calculated one from the Alexandria database"}, "ground_state": {"method": "r²SCAN", "program": "our DFT code", "energy_above_hull_meV_per_atom": 92, "magnetic_order": "none"}, "notes_on_the_results": {"notes": ["The remaining notes are on the crystal's structure and ground state.", "Another structure of this formula, one from OQMD in space group C2/c too but with its atoms arranged differently, lies 88 meV per atom below the crystal."]}, "run_times": {"this_property": ["Our DFT code, r²SCAN single point with Bader charges (14 atoms, 384 k-points): 31 s on 16 vCPUs (Intel Xeon)."]}}